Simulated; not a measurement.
{"material": "Ca₂In on ZnO(0001)", "family": "contacts to zinc oxide and gallium oxide", "design": {"semiconductor": "ZnO", "face": "(0001)", "contact": "Ca2In"}, "name": "Ca₂In on ZnO(0001)", "semiconductor": "ZnO", "semiconductor_face": "(0001)", "contact": "Ca2In", "contact_structure": "relaxed from COD 7222694", "contact_space_group": "Pnma", "spin": "none, so any magnetic order is left out", "terminating_element": null, "segregated_element": null, "method": "Periodic cells of alternating semiconductor and contact, each with two interfaces and its own orientation of the contact, which takes the strain. The learned potential PET-MAD chose each cell's endings and arrangement. Our DFT code then relaxed all but the semiconductor's middle in r²SCAN (PAW, 480 eV). A barrier joins r²SCAN's Fermi level to the bulk's HSE06 band edges through the electrostatic potential in that middle, with spin–orbit coupling in the valence edge. It is the named face's, and the interface energy is the mean of that face's and the opposite one's. The interface energy is against the bulk semiconductor and the strained contact, whose strain energy is the learned potential's, at the chemical potentials given, which are in the middle of any range that is left free, and against the pure element for any added atoms. That with no reservoir has each cell at the potentials that favour it least, of those that the two crystals allow. A relaxation has settled once its forces are under 0.12 eV/Å and the next step promises under 0.03 eV, or once they are under 0.35 eV/Å and two steps have gained under 0.03 eV.", "check_against_measurements": {"summary": "This method failed its comparison with measurements on such contacts. Against published electron barriers of 28 contacts on ZnO and β-Ga₂O₃, it was 0.57 eV off (root mean square), and 0.28 eV too low on average. The difference between two contacts was 0.75 eV off, which is worse than the 0.25 eV of predicting none, as it makes barriers vary with the metal far more than measured ones do. Compounds and interface energies are unchecked. That comparison came before the search was made to favour stoichiometric faces, and a rerun of most of its cases was still worse than predicting none. The calculated gaps of ZnO and β-Ga₂O₃ are only 2.50 and 4.19 eV, against a measured 3.35 (as quoted in Allen's thesis, University of Canterbury, 2008) and 4.88 (as quoted by Mock et al., Physical Review B 96, 245205, 2017), so hole barriers are probably too low. So these values are this method's, and aren't known to be a real contact's.", "properties": {}}, "notes": ["on this polar face the barrier is rough, as the potential's slope in the semiconductor's middle is followed in a straight line to the face", "every interface is clean and at 0 K; the search lets the outer 3 to 4 Å of each crystal mix, which for a reactive metal can take up most or all of the contact, as that may be only 11 Å thick", "the search is short and can miss the lowest arrangement, and the barriers have no image lowering or band bending", "the k-mesh is shifted to leave out the zone's centre, so states at a band's very edge aren't sampled; a negative barrier means that the Fermi level lies in the band, and its size is rough", "VASP supplied the band edges' small steps from the k-mesh to the true extrema, and the spin–orbit shift", "in choosing the cells, any more or less O than a stoichiometric face has was priced at whichever end of the semiconductor's range of chemical potentials favours it least", "the search could add or remove outer atoms, so the element that meets the contact needn't be the one that usually ends this face"], "caution": "Some of these results are doubtful; see the notes after them.", "electron_barrier_eV": -0.23, "hole_barrier_eV": 2.73, "hse06_band_gap_eV": 2.5, "interface_energy_J_per_m2": -2.62, "interface_energy_with_no_reservoir_J_per_m2": -1.45, "values_are": "means over the cells", "cells_without_a_result": 0, "barrier_standard_error_eV": 0.27, "barrier_standard_error_is": "from the 0.27 eV by which such a contact's cells usually scatter", "chemical_potentials_against_the_elements_eV": {"Zn": -1.64, "O": -1.64, "Ca": -0.35, "In": -0.7}, "cells": [{"contact_face": "(100)", "contact_strains_percent": [4.5, -2.0], "area_angstrom2": 54.5, "formula": "Ca18In7O53Zn49", "electron_barrier_eV": -0.23, "hole_barrier_eV": 2.73, "interface_energy_J_per_m2": -2.62, "rough_electron_barrier_at_the_opposite_face_eV": -0.3, "depth_of_the_deepest_atom_whose_bonding_differs_from_the_bulks_angstrom": 5.2, "k_mesh": [6, 4, 1], "largest_force_eV_per_angstrom": 0.041, "relaxation_settled": true, "thickest_mixed_layer_angstrom": 6.2, "contact_atoms": 25, "contact_atoms_over_3.6_angstrom_from_the_semiconductors": 1, "structure_from_the_learned_potential": {"lattice_angstrom": [[0.0, 5.61, 0.0], [-9.716, 0.0, 0.0], [1.21, -3.221, 36.366]], "species": ["Zn", "In", "O", "Ca", "Ca", "Ca", "Ca", "O", "O", "O", "O", "O", "O", "Zn", "Zn", "Ca", "Zn", "Zn", "Zn", "O", "O", "O", "O", "O", "O", "Zn", "Zn", "Zn", "Zn", "Zn", "Zn", "O", "O", "O", "O", "O", "O", "Zn", "Zn", "Zn", "Zn", "Zn", "Zn", "O", "O", "O", "O", "O", "O", "Zn", "Zn", "Zn", "Zn", "Zn", "Zn", "O", "O", "O", "O", "O", "O", "Zn", "Zn", "Zn", "Zn", "Zn", "Zn", "O", "O", "O", "O", "O", "O", "Zn", "Zn", "Zn", "Zn", "Zn", "Zn", "O", "O", "O", "O", "O", "O", "Zn", "Zn", "Zn", "Zn", "Zn", "Zn", "Zn", "Zn", "Zn", "Zn", "O", "O", "O", "Zn", "O", "Zn", "O", "Ca", "O", "Ca", "O", "Ca", "O", "Ca", "O", "O", "Ca", "In", "In", "In", "Ca", "Zn", "Ca", "Ca", "Ca", "In", "In", "Ca", "Ca", "Ca", "Ca", "In"], "cartesian_positions_angstrom": [[-7.763, 4.43, -16.426], [-5.513, 4.142, -14.959], [-3.29, 1.64, -13.458], [-5.317, 1.084, -12.74], [-8.356, 3.352, -13.336], [-3.353, 3.638, -12.55], [-1.477, 0.916, -12.446], [-0.189, 5.692, -10.842], [-1.68, 2.752, -10.982], [-8.104, 2.728, -11.134], [-6.215, 0.168, -10.916], [-3.18, 5.495, -11.016], [-4.791, 2.796, -10.942], [-9.672, 1.938, -10.183], [-1.61, 4.568, -10.1], [-8.031, 4.784, -10.197], [-3.273, 1.738, -10.136], [-6.49, 1.979, -10.189], [-4.819, 4.669, -10.142], [0.017, 1.892, -8.233], [-1.622, 4.648, -8.168], [-3.242, 1.835, -8.206], [-6.495, 1.9, -8.238], [-4.855, 4.668, -8.201], [-8.088, 4.694, -8.016], [-1.62, 2.772, -7.514], [-4.859, 2.795, -7.53], [-3.238, 5.583, -7.496], [-8.099, 2.812, -7.473], [-0.016, 0.021, -7.499], [-6.452, 0.035, -7.492], [-6.461, 0.014, -5.54], [-8.097, 2.801, -5.526], [-3.24, -0.004, -5.551], [-4.854, 2.804, -5.575], [-0.014, 0.01, -5.542], [-1.626, 2.799, -5.564], [-8.097, 4.688, -4.904], [-0.006, 1.873, -4.885], [-4.858, 4.667, -4.891], [-6.47, 1.878, -4.886], [-1.62, 4.667, -4.893], [-3.243, 1.865, -4.894], [-8.097, 4.675, -2.929], [0.0, 1.87, -2.929], [-4.858, 4.675, -2.929], [-6.478, 1.87, -2.929], [-1.619, 4.675, -2.929], [-3.239, 1.87, -2.929], [-6.478, 0.0, -2.296], [-8.097, 2.805, -2.296], [-3.239, 0.0, -2.296], [-4.858, 2.805, -2.296], [0.0, 0.0, -2.296], [-1.619, 2.805, -2.296], [-6.478, 0.0, -0.316], [-8.097, 2.805, -0.316], [-3.239, 0.0, -0.316], [-4.858, 2.805, -0.316], [0.0, 0.0, -0.316], [-1.619, 2.805, -0.316], [-8.097, 4.675, 0.316], [0.0, 1.87, 0.316], [-4.858, 4.675, 0.316], [-6.478, 1.87, 0.316], [-1.619, 4.675, 0.316], [-3.239, 1.87, 0.316], [-8.097, 4.675, 2.296], [0.0, 1.87, 2.296], [-4.858, 4.675, 2.296], [-6.478, 1.87, 2.296], [-1.619, 4.675, 2.296], [-3.239, 1.87, 2.296], [-6.478, 0.0, 2.929], [-8.097, 2.805, 2.929], [-3.239, 0.0, 2.929], [-4.858, 2.805, 2.929], [0.0, 0.0, 2.929], [-1.619, 2.805, 2.929], [-6.443, 0.011, 4.906], [-8.121, 2.835, 4.953], [-3.22, -0.032, 4.953], [-4.861, 2.8, 4.903], [-0.03, 0.014, 4.903], [-1.645, 2.802, 4.984], [-8.1, 4.77, 5.456], [-0.003, 1.844, 5.593], [-4.841, 4.66, 5.549], [-6.478, 1.846, 5.603], [-1.599, 4.706, 5.648], [-3.29, 1.82, 5.508], [-5.276, 2.508, 7.631], [-7.962, 2.968, 7.473], [-9.312, 0.876, 8.046], [-6.316, 0.154, 7.98], [-4.87, 4.468, 7.575], [-3.308, 1.766, 7.672], [-8.046, 4.983, 7.503], [-3.238, -0.178, 8.285], [-1.56, 4.484, 7.648], [-1.498, 2.535, 7.503], [-5.599, 1.318, 9.391], [-3.912, 2.806, 10.135], [0.276, 0.729, 9.947], [-7.456, 2.407, 10.39], [-3.078, -0.756, 10.161], [-0.819, -1.185, 9.953], [-5.719, 3.616, 11.095], [-5.114, 0.06, 11.215], [-9.345, 3.324, 11.581], [-7.067, 1.195, 12.251], [0.132, 1.171, 12.075], [-5.875, 2.987, 13.118], [-9.126, 3.812, 13.718], [-3.487, 1.17, 13.993], [-6.904, 0.426, 14.282], [-1.732, 3.079, 14.887], [-0.736, 0.447, 15.733], [-4.547, 3.756, 15.874], [-8.29, 3.22, 17.199], [-1.783, 3.648, 17.668], [-6.716, 0.415, 17.391], [-3.532, 0.907, 18.14], [0.258, 0.364, 19.519], [-5.454, 3.908, 19.731], [-1.98, 3.356, 20.879], [-8.248, 2.997, 21.148]]}, "structure_relaxed_in_r2scan": {"lattice_angstrom": [[0.0, 5.61, 0.0], [-9.716, 0.0, 0.0], [1.332, -3.06, 36.466]], "species": ["Zn", "In", "O", "Ca", "Ca", "Ca", "Ca", "O", "O", "O", "O", "O", "O", "Zn", "Zn", "Ca", "Zn", "Zn", "Zn", "O", "O", "O", "O", "O", "O", "Zn", "Zn", "Zn", "Zn", "Zn", "Zn", "O", "O", "O", "O", "O", "O", "Zn", "Zn", "Zn", "Zn", "Zn", "Zn", "O", "O", "O", "O", "O", "O", "Zn", "Zn", "Zn", "Zn", "Zn", "Zn", "O", "O", "O", "O", "O", "O", "Zn", "Zn", "Zn", "Zn", "Zn", "Zn", "O", "O", "O", "O", "O", "O", "Zn", "Zn", "Zn", "Zn", "Zn", "Zn", "O", "O", "O", "O", "O", "O", "Zn", "Zn", "Zn", "Zn", "Zn", "Zn", "Zn", "Zn", "Zn", "Zn", "O", "O", "O", "Zn", "O", "Zn", "O", "Ca", "O", "Ca", "O", "Ca", "O", "Ca", "O", "O", "Ca", "In", "In", "In", "Ca", "Zn", "Ca", "Ca", "Ca", "In", "In", "Ca", "Ca", "Ca", "Ca", "In"], "cartesian_positions_angstrom": [[-7.823, 4.241, -16.51], [-5.605, 4.11, -14.909], [-3.278, 1.605, -13.427], [-5.296, 1.045, -12.705], [-8.365, 3.148, -13.378], [-3.329, 3.62, -12.585], [-1.478, 0.889, -12.41], [-0.235, 5.721, -10.735], [-1.696, 2.757, -10.94], [-8.114, 2.694, -11.11], [-6.18, 0.197, -10.845], [-3.178, 5.501, -10.973], [-4.771, 2.803, -10.902], [-9.691, 1.962, -10.149], [-1.635, 4.56, -10.067], [-8.04, 4.8, -10.325], [-3.269, 1.741, -10.124], [-6.479, 2.003, -10.173], [-4.805, 4.658, -10.131], [0.016, 1.91, -8.186], [-1.628, 4.647, -8.123], [-3.24, 1.836, -8.18], [-6.492, 1.916, -8.206], [-4.849, 4.67, -8.171], [-8.083, 4.704, -8.095], [-1.624, 2.774, -7.497], [-4.855, 2.801, -7.525], [-3.24, 5.588, -7.484], [-8.093, 2.845, -7.484], [0.002, 0.022, -7.531], [-6.462, 0.038, -7.524], [-6.466, 0.014, -5.551], [-8.094, 2.809, -5.523], [-3.239, -0.003, -5.528], [-4.854, 2.805, -5.558], [-0.005, 0.01, -5.552], [-1.622, 2.798, -5.537], [-8.094, 4.693, -4.912], [0.002, 1.87, -4.896], [-4.863, 4.672, -4.9], [-6.472, 1.876, -4.897], [-1.611, 4.673, -4.902], [-3.243, 1.869, -4.896], [-8.097, 4.675, -2.929], [0.0, 1.87, -2.929], [-4.858, 4.675, -2.929], [-6.478, 1.87, -2.929], [-1.619, 4.675, -2.929], [-3.239, 1.87, -2.929], [-6.478, 0.0, -2.296], [-8.097, 2.805, -2.296], [-3.239, 0.0, -2.296], [-4.858, 2.805, -2.296], [0.0, 0.0, -2.296], [-1.619, 2.805, -2.296], [-6.478, 0.0, -0.316], [-8.097, 2.805, -0.316], [-3.239, 0.0, -0.316], [-4.858, 2.805, -0.316], [0.0, 0.0, -0.316], [-1.619, 2.805, -0.316], [-8.097, 4.675, 0.316], [0.0, 1.87, 0.316], [-4.858, 4.675, 0.316], [-6.478, 1.87, 0.316], [-1.619, 4.675, 0.316], [-3.239, 1.87, 0.316], [-8.097, 4.675, 2.296], [0.0, 1.87, 2.296], [-4.858, 4.675, 2.296], [-6.478, 1.87, 2.296], [-1.619, 4.675, 2.296], [-3.239, 1.87, 2.296], [-6.478, 0.0, 2.929], [-8.097, 2.805, 2.929], [-3.239, 0.0, 2.929], [-4.858, 2.805, 2.929], [0.0, 0.0, 2.929], [-1.619, 2.805, 2.929], [-6.439, -0.017, 4.879], [-8.141, 2.812, 4.933], [-3.234, -0.032, 4.954], [-4.858, 2.813, 4.867], [-0.035, -0.006, 4.885], [-1.667, 2.798, 4.949], [-8.098, 4.74, 5.457], [-0.012, 1.826, 5.596], [-4.844, 4.64, 5.589], [-6.518, 1.835, 5.604], [-1.601, 4.699, 5.668], [-3.325, 1.826, 5.547], [-5.471, 2.525, 7.597], [-8.122, 3.458, 7.909], [-9.199, 1.234, 8.156], [-6.243, 0.222, 7.959], [-4.862, 4.427, 7.663], [-3.326, 1.785, 7.648], [-8.04, 5.328, 7.398], [-3.189, -0.098, 8.27], [-1.633, 4.405, 7.638], [-1.493, 2.478, 7.449], [-5.597, 1.394, 9.404], [-3.914, 2.993, 9.841], [0.388, 0.762, 10.002], [-7.386, 2.463, 10.525], [-3.01, -0.591, 10.156], [-0.735, -1.12, 9.919], [-5.554, 3.638, 11.188], [-5.016, 0.136, 11.263], [-9.352, 3.341, 11.648], [-6.998, 1.208, 12.329], [0.23, 1.163, 12.14], [-5.705, 2.989, 13.203], [-9.127, 3.818, 13.77], [-3.496, 1.054, 14.296], [-6.89, 0.434, 14.342], [-1.647, 2.956, 15.109], [-0.694, 0.32, 15.856], [-4.475, 3.764, 16.01], [-8.214, 3.139, 17.129], [-1.648, 3.58, 17.863], [-6.615, 0.34, 17.444], [-3.49, 0.898, 18.314], [0.339, 0.336, 19.554], [-5.456, 3.923, 19.95], [-1.937, 3.449, 21.015], [-8.236, 2.854, 21.317]]}}], "notes_on_the_results": {"notes": ["in cell 1 one or more of the contact's atoms have at least four O neighbours, as in their oxide, which the mixed layer's thickness can miss; the barrier is that of this reacted interface", "at electron barriers under 0.37 eV the Fermi level is inside r²SCAN's own conduction band, whose electrons may hold the barrier up", "in its cell the two crystals have mixed, so the interface isn't abrupt: the barrier there is that of the mixed layer found, and not of the contact's own crystal and face, and the interface energy includes the heat of that reaction, as far as this thin cell and short search let it go", "the search could add or remove atoms at the chemical potentials given, as if from a reservoir, and the interface energy includes what that gained; had the two crystals been their only source, with pure elements left over, the same cells would give −1.45 J/m², or less if those elements reacted in turn"]}, "run_times": ["structure search with the learned potential PET-MAD (127 atoms): 654 s on 16 vCPUs (Intel Xeon).", "r²SCAN relaxation in our DFT code (127 atoms): 225 s on 16 vCPUs (AMD EPYC).", "r²SCAN single point in our DFT code (127 atoms): 500 s on 16 vCPUs (AMD EPYC)."]}